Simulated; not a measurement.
{"formula": "Nb2CoB2", "space_group": "Immm", "property": "magnetic ground state among collinear orders", "method": {"name": "r²SCAN", "program": "our DFT code", "known_error": "On metals of V to Ni other than oxides and halides in our tests, it told rightly whether a magnet has a net moment or is an antiferromagnet in 82 of 96, made strong magnets' net moments 14% too large on average, and gave moments to 13 of 22 that have no magnetic order. Its competing phases and elements may have used any of our builds. Put on one zero, their energies agreed within 0.13 meV per atom in nine of ten, but about one magnetic run in fifty ended in another state."}, "notes": ["The moments are spins alone, and a site's is that within a sphere whose radius is about 0.4 of its atom's shortest bond.", "r²SCAN puts the magnetic metals Cr, Fe and Co too low in energy beside many of their compounds, so one that has been made can seem unstable, most of all where that element is among its competing phases.", "Plain r²SCAN's moments in the antiferromagnetic metals that we tested were about right where the measured ones are large, but 1 to 2 μB too high where those are about 2 μB or less. Plain r²SCAN also gives moments, small or large, to many metals that have no magnetic order."], "caution": "Some of these results are doubtful; see the notes after them.", "structure": {"cell": {"a": 3.249, "b": 4.669, "c": 7.296}, "sites": [["Nb", "4i", 0, 0, 0.2923], ["Co", "2b", 0, 0.5, 0.5], ["B", "4g", 0, 0.2997, 0]], "relaxed_in": "r²SCAN", "starting_structure": "a calculated one, made by putting other elements into a structure from the Materials Project or the Crystallography Open Database and relaxing it with the learned potential PET-OMat"}, "values": {"magnetic_order": "antiferromagnetic", "kind_of_order_is_decided_in_this_method": true, "net_moment_μB_per_formula_unit": 0.0, "site_moments_μB": {"Nb": [0.06, -0.06], "Co": [0.8, -0.8]}, "list_of_orders": [{"order": "the ground state's order (spins opposed in all of the Co–Co pairs at 3.24 Å, half at 4.63 Å, none at 4.66 Å and all at 7.31 Å)", "energy_meV_per_magnetic_atom": -17.0}, {"order": "spins opposed in all of the Co–Co pairs at 3.24 Å, half at 4.63 Å, none at 4.66 Å and none at 7.31 Å", "energy_meV_per_magnetic_atom": -8.8}, {"order": "spins opposed in all of the Co–Co pairs at 3.24 Å, half at 4.63 Å, all at 4.66 Å and none at 7.31 Å", "energy_meV_per_magnetic_atom": -4.3}, {"order": "no moments", "energy_meV_per_magnetic_atom": 0}]}, "ground_state": {"method": "r²SCAN", "program": "our DFT code", "energy_above_hull_meV_per_atom": 42}, "repeats": [{"of": "relaxation and ground state", "report": ["VASP relaxed Nb₂CoB₂ again in r²SCAN, from our DFT code's structure but with its own starting spins, with VASP's own PAW files and energies of the elements. Our DFT code's values are in brackets.", "It has space group Immm, with a = 3.251 Å (3.249 Å), b = 4.669 Å (4.669 Å), c = 7.295 Å (7.296 Å), and no atom shifted by more than 0.001 Å within the cell.", "Formation energy: −0.642 eV per atom (−0.639).", "Volume: 11.07 Å³ per atom (11.07).", "Gap: 0.00 eV (0.00).", "Net moment: 0.00 μB per formula unit (0.00).", "Largest site moment: 0.81 μB (0.80).", "Magnetism: antiferromagnetic, with no net moment. Spins are opposed in all of the Co–Co pairs at 3.25 Å and in half at 4.63 Å. The spins form alternating (101) layers, 3.0 Å apart. The moments within atomic spheres, whose radii are about 0.4 of each atom's shortest bond and so grow with it, are Nb ±0.06, Co ±0.81 μB.", "This is the lowest state found from ten collinear starts. On the structure relaxed from parallel spins, rougher runs with fewer k-points give the states these energies in meV per Co, by the share of Co–Co pairs that are opposed: this order (all at 3.24 Å, half at 4.63 Å, none at 4.66 Å and all at 7.31 Å), −19.4; all at 3.24 Å, half at 4.63 Å, none at 4.66 Å and none at 7.31 Å, −11.1; all at 3.24 Å, half at 4.63 Å, all at 4.66 Å and none at 7.31 Å, −7.4; none at 3.24 Å, all at 4.63 Å, none at 4.66 Å and none at 7.31 Å (0.5 μB on Co), −4.4; parallel (0.4 μB on Co), 0. With each relaxed and with the full k-points, this state lies 17.6 meV per Co below the state without moments. The list leaves out further states, from −4.3 up."], "run_times": {"this_calculation": ["VASP, r²SCAN single point, 11 runs (light settings): from 93 s (5 atoms, 576 k-points) to 7.2 min (5 atoms, 768 k-points, spin-polarised) on 4 vCPUs, summing to 43 min.", "VASP, r²SCAN single point, 12 runs (spin-polarised): from 3.9 min (5 atoms, 1,024 k-points) to 19 min (20 atoms, 192 k-points, light settings) on 16 vCPUs, summing to 94 min.", "The learned potential PET-OMat, finite-difference Hessian to precondition DFT's relaxation, 7 runs: from 7 s (5 atoms) to 10 s (10 atoms) on 4 vCPUs (AMD EPYC), summing to 61 s.", "VASP, r²SCAN relaxation, 6 runs: from 1.9 min (5 atoms, 864 k-points, 2 steps) to 7.2 min (10 atoms, 196 k-points, spin-polarised, 2 steps) on 16 vCPUs (AMD EPYC), summing to 21 min.", "VASP, r²SCAN relaxation (10 atoms, 512 k-points, spin-polarised, 2 steps): 13 min on 32 vCPUs (Intel Xeon).", "VASP, r²SCAN single point with band energies (10 atoms, 512 k-points, bands at 298 k-points, spin-polarised): 25 min on 16 vCPUs (AMD EPYC).", "Together these used 47 vCPU-hours."]}}], "notes_on_the_results": {"notes": ["By their coarse meshes of k-points, the list's energies can be several meV off.", "Spins are opposed in all of the Co–Co pairs at 3.25 Å and in half at 4.63 Å. The spins form alternating (101) layers, 3.0 Å apart.", "This is the lowest state found from eight collinear starts. The list's distances and energies, per Co, are from rougher runs with fewer k-points, on the structure relaxed from parallel spins. With the two compared states relaxed and with the full k-points, this state lies 19.3 meV per Co below the state without moments."]}}